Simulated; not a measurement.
{"formula": "Mg2Ag5Ga2", "space_group": "C2/c", "property": "relaxed structure and formation energy", "method": {"name": "r²SCAN", "program": "dft", "known_error": "On alloys and other crystals with few anions or none in our tests, it missed measured formation enthalpies by 0.05 eV per atom and volumes by 1.5% on average. Its competing phases and elements may have used any of our builds. Put on one zero, their energies agreed within 0.13 meV per atom in nine of ten, but about one magnetic run in fifty ended in another state."}, "notes": ["A learned potential took the relaxation's first steps, and DFT finished it. No distortion of lower symmetry was looked for, except any that an order of spins or orbitals brings, so the crystal may be unstable against one.", "The hull is built from a list of measured and predicted phases of these elements, in the same method. Most of those were relaxed by a learned potential and then loosely by DFT, which in a few left the potential's cell as it was.", "In our tests the cohesive energies of 22 transition metals missed by 0.4 eV per atom on average, and a compound carries its elements' errors in proportion.", "The states at the Fermi level are averaged over about 0.1 eV.", "A label such as Ag1 counts that element's sites, in the structure's order.", "The formation energy is relative to hcp Mg, fcc Ag and α-Ga.", "Our list of phases has no other structure of this formula, so none was compared."], "caution": "Some of these results are doubtful; see the notes after them.", "values": {"formation_energy_eV_per_atom": -0.065, "energy_above_hull_meV_per_atom": 50, "cohesive_energy_eV_per_atom": 2.67, "band_gap_eV": 0.0, "states_at_fermi_level_per_eV_per_atom": 0.27, "unenhanced_sommerfeld_coefficient_mJ_per_K2_per_mol_of_atoms": 0.63, "density_g_per_cm3": 7.51, "volume_Å3_per_atom": 17.86, "magnetic_order": "none", "dimensions_of_bonding": 3, "is_polar": false, "nearest_neighbours_Å": {"Ag–Ga": 2.68, "Mg–Ag": 2.75}, "neighbours": {"Mg": "7 Ag at 2.75 to 3.03 Å, 4 Ga at 2.85 to 3.33 Å and 1 Mg at 3.29 Å", "Ag1": "4 Ga (2 at 2.68 and 2 at 3.47 Å), 6 Ag (4 at 2.81 and 2 at 3.06 Å) and 2 Mg at 3.03 Å", "Ag2": "4 Mg at 2.75 to 3.01 Å, 2 Ga at 2.78 and 3.17 Å and 6 Ag at 2.83 to 3.16 Å [distorted cuboctahedron]", "Ag3": "3 Ga (2 at 2.75 and 1 at 2.92 Å), 2 Mg at 2.77 and 2.94 Å and 6 Ag at 2.81 to 3.06 Å", "Ga": "8 Ag at 2.68 to 3.47 Å, 1 Ga at 2.70 Å and 4 Mg at 2.85 to 3.33 Å"}, "lowest_mixture_of_other_formulas": [{"formula": "MgAg3", "space_group": "Cmcm", "share_of_atoms": 0.586, "formation_energy_eV_per_atom": -0.13, "structure_is_by_analogy": true}, {"formula": "Mg2Ga5", "space_group": "I4/mmm", "share_of_atoms": 0.265, "formation_energy_eV_per_atom": -0.137, "structure_is_from": "the Materials Project"}, {"formula": "Ag7Ga2", "space_group": "P-62m", "share_of_atoms": 0.149, "formation_energy_eV_per_atom": -0.014, "structure_is_by_analogy": true}], "energy_above_that_mixture_meV_per_atom": 50}, "structure": {"cell": {"a": 12.074, "b": 10.749, "c": 5.022, "beta": 99.47}, "sites": [["Mg", "8f", 0.0962, 0.205, 0.0236], ["Ag", "4e", 0, 0.5586, 0.25], ["Ag", "8f", 0.0988, 0.0708, 0.4987], ["Ag", "8f", 0.2071, 0.4312, 0.0977], ["Ga", "8f", 0.1638, 0.3181, 0.5619]], "relaxed_in": "r²SCAN", "before_relaxation": {"source": "a calculated one from the Alexandria database", "space_group": "Cc", "cell": {"a": 12.354, "b": 10.581, "c": 5.219, "beta": 102.78}, "sites": [["Mg", "4a", 0, 0.1854, 0], ["Mg", "4a", 0.2451, 0.1994, 0.4561], ["Ag", "4a", 0.0387, 0.0754, 0.5301], ["Ag", "4a", 0.1175, 0.4157, 0.3233], ["Ag", "4a", 0.227, 0.0765, 0.9598], ["Ag", "4a", 0.3311, 0.4538, 0.6726], ["Ag", "4a", 0.4282, 0.0615, 0.3849], ["Ga", "4a", 0.182, 0.3329, 0.8883], ["Ga", "4a", 0.4265, 0.2044, 0.9543]]}}, "notes_on_the_results": {"notes": ["The crystal's relaxation moved far from the starting structure.", "The crystal's relaxation began in space group Cc with 18 atoms in the primitive cell, and ended within 0.03 Å of the higher symmetry of space group C2/c.", "No lower state came from starting with parallel spins.", "Its electrons could fill whole bands, but these overlap the next by at least 1.52 eV."]}, "run_times": {"relaxation_and_ground_state": ["The learned potential PET-MAD, first guess at the structure, which DFT may not use (18 atoms): 10 s on 4 vCPUs (AMD EPYC).", "r²SCAN single point (18 atoms, 36 k-points, spin-polarised): 68 s on 4 vCPUs (Intel Xeon).", "r²SCAN single point, 3 runs (18 atoms, 120 k-points, light settings): from 17 s to 36 s (spin-polarised) on 16 vCPUs (Intel Xeon), summing to 84 s.", "r²SCAN relaxation, 3 runs (18 atoms): from 78 s (120 k-points, 8 steps) to 94 s (135 k-points, 12 steps) on 16 vCPUs (Intel Xeon), summing to 4.2 min.", "r²SCAN single point with band energies (18 atoms, 168 k-points, bands at 217 k-points): 1.7 min on 16 vCPUs (Intel Xeon).", "Together these used 2.0 vCPU-hours."]}}